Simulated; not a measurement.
{"property": "binding energies and charge levels of a defect pair", "host": "bixbyite In₂O₃", "formula": "In2O3", "space_group": "Ia-3", "defect": "a vacancy of In next to an interstitial H", "symbol": "v_In–H_i", "method": "The defects' values and the gaps are calculated by DFT, and not measured. The main ones are the hybrid HSE06's, with PBE0's and r²SCAN's beside them where those were obtained. The program is the DFT code (and for some runs version 0.2.0), a plane-wave PAW code, at 420 eV, with one mean-value k-point in each supercell. In every functional the cell is held at r²SCAN's lattice, and the host's sites and the distances between them are r²SCAN's. At each charge r²SCAN relaxed many starts in the small cell (sites, bonds made or broken, spins and random moves), and the best of those in the main cell. HSE06 then relaxed the best few at the charges that might be stable, with further starts where a carrier might settle on one atom. PBE0, whose gap is wider, relaxed HSE06's lowest states again. Charged cells have Kumagai and Oba's correction (Phys. Rev. B 89, 195205), by our own code, with the static permittivity. Band edges are the perfect crystal's in the same functional, a hybrid's from a coarse mesh plus r²SCAN's change to a fine one, and they aren't shifted to the measured gap. As a check of the size, r²SCAN's lowest structures were relaxed again in the large cell. There is no spin–orbit coupling, dispersion term or vibrational energy. Each run's spin is collinear and fixed. Open shells with no net spin were tried only on dangling bonds in a covalent crystal, or where some moments had turned over by themselves. Holes on separate anions were mostly tried only with parallel spins, so their net spin is undecided.", "known_error": "Against 60 measured levels of pairs, most of them in Si and none a deep one in an oxide, this method's HSE06 missed by 0.09 eV on average and by at most 0.42, so close levels or spins may be in the wrong order, and 14 of the 60 came out metastable or at or beyond a band's edge. Against 18 measured binding energies HSE06 missed by 0.21 eV on average and by at most 0.74, nearly always binding too strongly. Other functionals' values weren't checked against measurements. Levels in wide-gap oxides and nitrides are probably less sure, since they move with the share of exact exchange. The large cell moved about 95% of r²SCAN's levels and bindings by 0.09 eV or less, though it tends to move a layered host's further. Searching 61 defects again, with three times the random moves, found a lower state in HSE06 for 5 of them, by 0.2 to 0.5 eV, and at 7 of 183 stable charges.", "definitions": "The two parts are nearest neighbours of their kinds of site, and an interstitial lies beside its partner or on an atom beside it. A binding energy is the separate parts' energy less the pair's, so it's positive where they attract. At a fixed charge the parts share it in the cheapest way that their counted states allow, which may leave a hole (h⁺) or an electron (e⁻) to the crystal. At a given Fermi level each has its own stable charge, and electrons come and go at that level. A neutral defect is the lowest of its neutral state and its charged ones with their carriers given to the crystal, at the band's edge or self-trapped. Each charge has the lowest sites, shape and spin that were found for it, so a level may join states on unlike sites. Levels are thermodynamic. Stable charges, structures and unlabelled values are HSE06's. A level at or just beyond an edge is of a localised state, and may lie inside the real gap, above all where HSE06's is too narrow. Another functional's values are for the same charges, from its own valence band, and may lie outside its own gap. They're left out where no such state was obtained in it, or its lowest isn't counted. A state isn't counted if a carrier has over 30% of its weight spread on the far half of the atoms, so shallow, hydrogen-like levels are missing, and such a donor or acceptor shows as charged across the gap. Nor is one in which the host breaks down at an extreme charge, by joining its anions with more holes than the parts bring or by further atoms leaving their sites, though most that have a milder charge's shape do count, as do most pairs with v_O at +2. Such states weren't searched in full. A state's energy is its cell's less the perfect cell's, with its electrons exchanged at the valence band's top and no reservoir for its atoms. Its nearest atoms are in Å from its middle. An atom's moment is the spin in its share of the cell, which can be a neighbour's dangling bond's. A small v is a vacancy.", "notes_with_values_in_HSE06_unless_they_name_another_method": ["Some of these results are doubtful; see the notes after them."], "band_gap_eV": {"HSE06": 2.6, "PBE0": 3.3, "r2SCAN": 1.66}, "binding_energies": {"at_fixed_charge": [{"reaction": "v_In(+1) + H_i(+1) → v_In–H_i(+2)", "binding_eV": {"HSE06": 1.03, "PBE0": 1.03, "r2SCAN": 0.99, "r2SCAN_in_the_large_cell": 1.01}}, {"reaction": "v_In(0) + H_i(+1) → v_In–H_i(+1)", "binding_eV": {"HSE06": 1.3, "PBE0": 1.31, "r2SCAN": 1.35, "r2SCAN_in_the_large_cell": 1.37}}, {"reaction": "v_In(-3) + H_i(+1) → v_In–H_i(-2)", "binding_eV": {"HSE06": 2.55, "PBE0": 2.55, "r2SCAN": 2.64, "r2SCAN_in_the_large_cell": 2.6}}], "by_fermi_level_in_HSE06": [{"fermi_level": "the host's own trapped hole's", "reaction": "v_In(+2) + H_i(+1) + e⁻ → v_In–H_i(+2)", "binding_eV": {"HSE06": 0.58}}, {"fermi_level": "mid-gap", "reaction": "v_In(0) + H_i(+1) → v_In–H_i(+1)", "binding_eV": {"HSE06": 1.3}}, {"fermi_level": "the conduction band's bottom", "reaction": "v_In(-3) + H_i(+1) → v_In–H_i(-2)", "binding_eV": {"HSE06": 2.55}}], "between_neutral_defects_in_HSE06": {"binding_eV": {"HSE06": 2.17}, "with_their_carriers_in_the_crystal": ["H_i(+1)"]}}, "stable_charges_in_HSE06": [2, 1, -2], "charge_transition_levels": [{"transition": "(+2/+1)", "above_valence_band_eV": {"HSE06": 0.55, "PBE0": 0.94, "r2SCAN": -0.06, "r2SCAN_in_the_large_cell": -0.03}, "below_conduction_band_in_HSE06_eV": 2.05}, {"transition": "(+1/-2)", "above_valence_band_eV": {"HSE06": 1.67, "PBE0": 2.05, "r2SCAN": 0.88, "r2SCAN_in_the_large_cell": 0.89}, "below_conduction_band_in_HSE06_eV": 0.93}], "levels_of_metastable_charges_between": [{"transition": "(+1/0)", "above_valence_band_eV": {"HSE06": 1.74, "r2SCAN": 0.92}, "below_conduction_band_in_HSE06_eV": 0.86}, {"transition": "(0/-1)", "above_valence_band_eV": {"HSE06": 1.69, "r2SCAN": 0.78}, "below_conduction_band_in_HSE06_eV": 0.91}, {"transition": "(-1/-2)", "above_valence_band_eV": {"HSE06": 1.58, "r2SCAN": 0.93}, "below_conduction_band_in_HSE06_eV": 1.02}], "parts_alone": {"v_In": {"stable_charges_in_HSE06": [2, 1, 0, -3], "charge_transition_levels": [{"transition": "(+2/+1)", "above_valence_band_eV": {"HSE06": 0.56, "PBE0": 0.95, "r2SCAN": -0.13, "r2SCAN_in_the_large_cell": -0.11}, "below_conduction_band_in_HSE06_eV": 2.04}, {"transition": "(+1/0)", "above_valence_band_eV": {"HSE06": 0.83, "PBE0": 1.21, "r2SCAN": 0.29, "r2SCAN_in_the_large_cell": 0.33}, "below_conduction_band_in_HSE06_eV": 1.78}, {"transition": "(0/-3)", "above_valence_band_eV": {"HSE06": 2.08, "PBE0": 2.47, "r2SCAN": 1.3, "r2SCAN_in_the_large_cell": 1.3}, "below_conduction_band_in_HSE06_eV": 0.52}], "levels_of_metastable_charges_between": [{"transition": "(0/-1)", "above_valence_band_eV": {"HSE06": 2.13, "PBE0": 2.52, "r2SCAN": 1.32, "r2SCAN_in_the_large_cell": 1.31}, "below_conduction_band_in_HSE06_eV": 0.47}, {"transition": "(-1/-2)", "above_valence_band_eV": {"HSE06": 2.35, "PBE0": 2.73, "r2SCAN": 1.36, "r2SCAN_in_the_large_cell": 1.39}, "below_conduction_band_in_HSE06_eV": 0.25}, {"transition": "(-2/-3)", "above_valence_band_eV": {"HSE06": 1.77, "PBE0": 2.16, "r2SCAN": 1.23, "r2SCAN_in_the_large_cell": 1.21}, "below_conduction_band_in_HSE06_eV": 0.83}]}, "H_i": {"stable_charges_in_HSE06": [1], "charge_transition_levels": []}}, "states": [{"method": "HSE06", "charge": 2, "stable_for_fermi_levels_eV": [0.0, 0.55], "net_spin_μB": 2, "structure": "One H lies between the sites, with 1 O at 0.97 Å. A 6-fold site of In is empty, 1.32 Å from the H. Of the host's other atoms, these have drawn together: O–O from 2.96 to 1.30 Å. Of the host's other atoms, these have drawn apart: In–O from 2.23 to 3.15 Å and In–O from 2.23 to 3.14 Å. Its largest moments, in μB, are 0.91 on O, 0.48 on O and 0.47 on O.", "energy_eV": {"HSE06": 5589.278}, "of_which_Kumagai_Oba_correction_eV": 0.206, "nearest_atoms": ["H -0.38 0.51 -0.17", "O -0.96 1.14 -0.63", "O -0.04 -1.00 1.91", "O 0.84 -0.04 1.91", "O 1.85 0.73 -1.00", "O -1.08 -1.76 -1.01", "O 1.81 -2.33 -0.74", "In 0.47 2.00 -2.08", "In -2.13 -0.22 -2.02", "In -2.55 2.05 0.54"], "next_state_found": {"method": "HSE06", "higher_by_eV": {"HSE06": 0.11}, "net_spin_μB": 2, "structure": "One H lies between the sites, with 1 O at 0.97 Å. A 6-fold site of In is empty, 1.17 Å from the H. Of the host's other atoms, these have drawn together: O–O from 2.96 to 1.30 Å. Of the host's other atoms, these have drawn apart: In–O from 2.23 to 3.19 Å and In–O from 2.23 to 3.18 Å. Its largest moments, in μB, are 0.90 on O, 0.49 on O and 0.47 on O."}}, {"method": "HSE06", "charge": 1, "stable_for_fermi_levels_eV": [0.55, 1.67], "net_spin_μB": 1, "structure": "One H lies between the sites, with 1 O at 0.97 Å. A 6-fold site of In is empty, 1.33 Å from the H. Of the host's other atoms, these have drawn together: O–O from 2.96 to 1.30 Å. Of the host's other atoms, these have drawn apart: In–O from 2.23 to 3.15 Å and In–O from 2.23 to 3.16 Å. Its largest moments, in μB, are 0.48 on O and 0.47 on O.", "energy_eV": {"HSE06": 5589.831}, "of_which_Kumagai_Oba_correction_eV": -0.035, "nearest_atoms": ["H -0.38 0.52 -0.17", "O -0.96 1.14 -0.63", "O 0.82 -0.04 1.91", "O -0.06 -1.00 1.93", "O 1.86 0.78 -1.02", "O -1.15 -1.77 -1.02", "O 1.85 -2.27 -0.74", "In 0.47 2.00 -2.08", "In -2.14 -0.23 -2.02", "In -2.56 2.05 0.54"], "next_state_found": {"method": "HSE06", "higher_by_eV": {"HSE06": 0.06}, "net_spin_μB": 1, "structure": "One H lies between the sites, with 1 O at 0.97 Å. A 6-fold site of In is empty, 1.16 Å from the H. Of the host's other atoms, these have drawn together: O–O from 2.96 to 1.30 Å. Of the host's other atoms, these have drawn apart: In–O from 2.23 to 3.17 Å and O–In from 2.23 to 3.17 Å. Its largest moments, in μB, are 0.50 on O and 0.46 on O."}}, {"method": "HSE06", "charge": 0, "stable_for_fermi_levels_eV": null, "net_spin_μB": 0, "structure": "One H lies between the sites, with 1 O at 0.97 Å. A 6-fold site of In is empty, 1.31 Å from the H. Of the host's other atoms, these have drawn together: O–O from 2.96 to 1.47 Å. Of the host's other atoms, these have drawn apart: In–O from 2.23 to 3.08 Å and O–In from 2.23 to 3.10 Å.", "energy_eV": {"HSE06": 5591.573}, "of_which_Kumagai_Oba_correction_eV": 0}, {"method": "HSE06", "charge": -1, "stable_for_fermi_levels_eV": null, "net_spin_μB": 1, "structure": "One H lies between the sites, with 1 O at 0.98 Å. A 6-fold site of In is empty, 1.30 Å from the H. Its largest moments, in μB, are 0.90 on O.", "energy_eV": {"HSE06": 5593.266}, "of_which_Kumagai_Oba_correction_eV": 0.303}, {"method": "HSE06", "charge": -2, "stable_for_fermi_levels_eV": [1.67, 2.6], "net_spin_μB": 0, "structure": "One H lies between the sites, with 1 O at 0.98 Å. A 6-fold site of In is empty, 1.34 Å from the H.", "energy_eV": {"HSE06": 5594.844}, "of_which_Kumagai_Oba_correction_eV": 0.878, "nearest_atoms": ["H -0.18 -0.63 0.15", "O -0.87 -0.97 0.76", "O 1.29 -1.00 -1.12", "O 1.91 1.56 1.34", "O -1.57 1.56 -1.63", "O -1.17 1.97 1.45", "O 1.53 2.00 -1.75", "In -2.38 -2.29 -0.17", "In -0.14 -2.29 2.41", "In -2.32 0.34 2.03"], "next_state_found": {"method": "HSE06", "higher_by_eV": {"HSE06": 0.23}, "net_spin_μB": 0, "structure": "One H lies between the sites, with 1 O at 0.97 Å. A 6-fold site of In is empty, 1.25 Å from the H."}}], "search": {"charges_tried": [-4, -3, -2, -1, 0, 1, 2], "r2SCAN_relaxations_in_the_small_cell": 477, "r2SCAN_relaxations_in_the_main_cell": 32, "HSE06_relaxations": 40}, "host_crystal": {"lattice": "relaxed in r²SCAN", "primitive_cell_Å": ["5.0785 5.0785 5.0785", "5.0785 -5.0785 -5.0785", "-5.0785 5.0785 -5.0785"], "atoms_Å": ["In 0.0000 0.0000 0.0000", "In 0.0000 5.0785 0.0000", "In 0.0000 0.0000 -5.0785", "In 5.0785 0.0000 0.0000", "In -2.1945 5.0785 -2.5393", "In 7.2731 0.0000 -2.5393", "In 2.1945 0.0000 -2.5393", "In 2.8840 5.0785 -2.5393", "In 2.5393 2.8840 0.0000", "In 2.5393 2.1945 -5.0785", "In 7.6178 2.1945 0.0000", "In -2.5393 2.8840 -5.0785", "In 0.0000 2.5393 -7.2731", "In 5.0785 2.5393 2.1945", "In 5.0785 2.5393 -2.8840", "In 0.0000 2.5393 -2.1945", "O 0.9685 1.4232 -3.7361", "O 4.1100 3.6553 -1.3424", "O -0.9685 3.6553 -3.7361", "O 6.0471 1.4232 -1.3424", "O 0.9685 8.7339 -1.3424", "O 4.1100 -3.6553 -3.7361", "O -0.9685 6.5017 -1.3424", "O 6.0471 -1.4232 -3.7361", "O 1.3424 6.0471 -3.6553", "O 3.7361 -0.9685 -1.4232", "O 1.3424 4.1100 -1.4232", "O 3.7361 0.9685 -3.6553", "O 3.7361 6.0471 3.6553", "O 1.3424 -0.9685 -8.7339", "O 3.7361 4.1100 1.4232", "O 1.3424 0.9685 -6.5017", "O 1.4232 6.4210 0.9685", "O 3.6553 -1.3424 -6.0471", "O 3.6553 6.4210 -0.9685", "O 1.4232 -1.3424 -4.1100", "O 3.6553 3.7361 -4.1100", "O 1.4232 1.3424 -0.9685", "O 1.4232 3.7361 -6.0471", "O 3.6553 1.3424 0.9685"], "static_permittivity_in_r2SCAN_xx_yy_zz": [10.5, 10.5, 10.5], "supercells": {"small": {"atoms": 80, "nearest_image_Å": 10.2}, "main": {"atoms": 160, "nearest_image_Å": 14.4, "matrix": [[-1, 1, 0], [-1, -1, -2], [-1, -2, -1]], "k_point": [-0.02, 0.52, -0.25]}, "large": {"atoms": 320, "nearest_image_Å": 17.6}}}, "notes_on_the_results": {"notes_with_values_in_HSE06_unless_they_name_another_method": ["v_In–H_i(+2) has more bonds between the host's anions than at -2, so its further holes may be held by the rearranged host as much as by the defect.", "v_In–H_i(+1) has more bonds between the host's anions than at -2, so its further holes may be held by the rearranged host as much as by the defect.", "v_In–H_i(+2) has a state in which atoms of the host have joined or left their sites to take the further holes, which isn't counted. It would lie under the less positive charges for a Fermi level below 0.61 eV. The state that is given lies 0.05 eV above it.", "v_In(+2) is metastable: in r²SCAN the same atoms are 0.21 eV lower as another defect, which isn't counted and wasn't itself searched. There: One O lies 0.93 Å from a 6-fold site of In, with 2 O at 1.32 to 1.39 Å. A 4-fold site of O is empty, 2.07 Å from the O. Of the host's other atoms, these have drawn apart: In–O from 2.21 to 2.97 Å. Its largest moments, in μB, are 0.36 on O, 0.30 on O and 0.17 on O.", "v_In(+2) has another spin within 0.1 eV, so its spin is undecided.", "v_In(+2) has more bonds between the host's anions than at -3, so its further holes may be held by the rearranged host as much as by the defect.", "v_In(+1) has more bonds between the host's anions than at -3, so its further holes may be held by the rearranged host as much as by the defect.", "v_In(+1) has a state in which atoms of the host have joined or left their sites to take the further holes, which isn't counted. It would lie under the less positive charges for a Fermi level below 1.14 eV. The state that is given lies 0.32 eV above it.", "v_In(+2) has a state in which atoms of the host have joined or left their sites to take the further holes, which isn't counted. It would lie under the less positive charges for a Fermi level below 0.83 eV. The state that is given lies 0.27 eV above it.", "In HSE06 the host traps a hole by itself, 0.11 eV from the band's edge, so a further one that a defect holds no more than 0.05 eV deeper isn't counted."]}, "run_times": ["search of many r²SCAN relaxations, four at a time, in the small cell, 12 runs (79 to 81 atoms): 807 to 3,210 s each on 16 vCPUs (AMD EPYC).", "r²SCAN relaxation, in the main cell, 33 runs: 64 to 373 s each on 8 vCPUs (AMD EPYC).", "HSE06 band edges, in the primitive cell (40 atoms): 15 s on 32 vCPUs (AMD EPYC).", "r²SCAN band edges, in the primitive cell, 2 runs (40 atoms): 7 to 12 s each on 32 vCPUs (AMD EPYC).", "HSE06 relaxation, in the main cell, 41 runs: 6 to 32 s each on one H100.", "r²SCAN relaxation, in the large cell: 54 s on 32 vCPUs (AMD EPYC).", "r²SCAN relaxation, in the large cell, 3 runs: 7 to 16 s each on one H100.", "PBE0 relaxation, in the main cell, 4 runs: 6 to 12 s each on one H100.", "PBE0 band edges, in the primitive cell (40 atoms): 12 s on 32 vCPUs (AMD EPYC)."]}